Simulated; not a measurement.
{"formula": "SrTiO3", "space_group": "Pm-3m", "property": "a dopant's or impurity's charge states, levels and formation energy", "of": {"defect": "Pd on Ti's site"}, "series": ["Guests on Ti's site in SrTiO3 (Pm-3m)", "Pd on Ti's site in different crystals"], "results": {"r²SCAN": {"method": {"name": "r²SCAN supercell at one k-point, searched from several starting structures in PBEsol, corrected for its size, and set against HSE06's band edges", "program": "VASP 6.6.1 for the supercells and the alignment of the band edges, and our DFT code for the host's permittivities, gap in HSE06 and competing phases, with our own scripts for the search, the relaxations and the size correction", "known_error": "As it's run here, against 33 measured levels of 4d and 5d metals on a site (21 in Si or Ge), this method was 0.18 eV off on average, or 14% of the gap (35% at worst), and mostly too high, where guessing mid-gap is 26% off. Any that it didn't find in the gap (5) count as at its edge. That passed our mark. The tests of the method as it's run here weren't blind: the calculation, and our rules for which values count, were refined after results on those cases had been seen, though nothing was fitted to them. Formation energies were checked only for 8 interstitial 3d metals in Si, and were 0.43 eV (16%) from measured ones on average, and mostly too low.", "formation_energies": "They are VASP's, and aren't shifted to our DFT code's, since no repeat in that code gave one. Only one of the host's elements is set by our DFT code's formation energy of the host. VASP's PAW files here are lighter, and on 247 binary compounds such files' formation energies differed from our DFT code's by 2% on average, but by up to 0.6 eV an ion in oxides."}, "values": {"stable_charges": null, "transition_levels": null, "formation_energy_with_fermi_level_at_valence_band_top_eV": null, "formation_energy_with_fermi_level_in_mid_gap_eV": null}}, "HSE06": {"method": {"name": "HSE06 supercell at one k-point, with the atoms relaxed from where r²SCAN left them after a search in PBEsol, and corrected for its size", "program": "Our DFT code, after the semilocal runs in VASP 6.6.1, with our own scripts for the search, the relaxations and the size correction", "known_error": "As it's run here, against 33 measured levels of 4d and 5d metals on a site (21 in Si or Ge), this method was 0.12 eV off on average, or 10% of the gap (32% at worst), and mostly too high, where guessing mid-gap is 26% off. Any that it didn't find in the gap (6) count as at its edge. That passed our mark. The tests of the method as it's run here weren't blind: the calculation, and our rules for which values count, were refined after results on those cases had been seen, though nothing was fitted to them."}, "values": {"stable_charges": null, "transition_levels": null}}, "DD-RSH-CAM": {"method": {"name": "DD-RSH-CAM supercell at one k-point, with the atoms relaxed from where r²SCAN left them after a search in PBEsol, and corrected for its size", "program": "Our DFT code, after the semilocal runs in VASP 6.6.1, with our own scripts for the search, the relaxations and the size correction", "known_error": "As it's run here, against 31 measured levels of 4d and 5d metals on a site (21 in Si or Ge), this method was 0.17 eV off on average, or 13% of the gap (32% at worst), and mostly too high, where guessing mid-gap is 25% off. Any that it didn't find in the gap (6) count as at its edge. That passed our mark. It gave no value for 2 more. The tests of the method as it's run here weren't blind: the calculation, and our rules for which values count, were refined after results on those cases had been seen, though nothing was fitted to them."}, "values": {"stable_charges": null, "transition_levels": null}}}, "agreement": "No functional gave this defect settled charges or levels, so there are none to compare.", "explaining_quantities": {"about": "These are for the first supercell, and the charges that came out stable, except those whose energy is only an estimate. Each functional relaxes from the last one's structure, and stops once it's predicted to gain under 8 meV more (16 in r²SCAN, after its first step), so distances may be a few hundredths of an Å off its own minimum, or still the last one's. One k-point can split bonds that should be equal, by as much as 6% for a soft centre in a narrow gap, and so a splitting of that size doesn't show a real distortion. A guest's move off its site may be false too. Orbitals are Kohn–Sham ones at the supercell's one k-point, which misses the band edges, and count from that functional's own valence-band top with no correction for the cell's charge, so they aren't transition levels. The nearest atoms needn't all be bonded.", "host_band_edges_on_r²SCAN's_structure_with_the_mean_potentials_aligned": {"r²SCAN": {"valence_band_top_eV": 0.0, "conduction_band_bottom_eV": 2.24}, "HSE06": {"valence_band_top_eV": -0.7, "conduction_band_bottom_eV": 2.63}}, "r²SCAN": {"moments_and_shares": "within VASP's atomic spheres", "nearest_atoms_of_the_replaced_atom_Å": {"O": [1.95, 1.95, 1.95, 1.95, 1.95, 1.95]}, "by_charge": {"0": {"is_settled": false, "no_atom_moved_in_this_functional": true, "nearest_atoms_Å": {"O": [1.97, 1.97, 1.97, 1.98, 1.98, 1.98]}, "guest_off_its_site_Å": 0.0, "largest_move_of_a_host_atom_Å": 0.18, "the_cell's_moment_μB": 0, "highest_filled_orbital": {"eV": -0.24, "percent_on_the_guest": 8}, "lowest_empty_orbital": {"eV": 2.2, "percent_on_the_guest": 46}}, "-1": {"is_settled": false, "nearest_atoms_Å": {"O": [1.99, 1.99, 2.03, 2.03, 2.13, 2.13]}, "guest_off_its_site_Å": 0.0, "largest_move_of_a_host_atom_Å": 0.33, "the_cell's_moment_μB": 1, "moment_on_the_guest_μB": 0.6, "highest_filled_orbital": {"eV": 1.27, "percent_on_the_guest": 48}, "lowest_empty_orbital": {"eV": 2.12, "percent_on_the_guest": 49}}, "-2": {"is_settled": false, "nearest_atoms_Å": {"O": [2.11, 2.11, 2.12, 2.12, 2.12, 2.12]}, "guest_off_its_site_Å": 0.0, "largest_move_of_a_host_atom_Å": 0.35, "the_cell's_moment_μB": 2, "moment_on_the_guest_μB": 1.29, "highest_filled_orbital": {"eV": 1.41, "percent_on_the_guest": 50}, "lowest_empty_orbital": {"eV": 2.78, "percent_on_the_guest": 8}}}}, "HSE06": {"moments_and_shares": "Hirshfeld's and Voronoi's, in our DFT code", "nearest_atoms_of_the_replaced_atom_Å": {"O": [1.95, 1.95, 1.95, 1.95, 1.95, 1.95]}, "by_charge": {"0": {"is_settled": false, "nearest_atoms_Å": {"O": [1.97, 1.98, 1.98, 1.98, 1.98, 1.98]}, "guest_off_its_site_Å": 0.0, "largest_move_of_a_host_atom_Å": 0.16, "the_cell's_moment_μB": 0, "highest_filled_orbital": {"eV": -0.24, "percent_on_the_guest": 1}, "lowest_empty_orbital": {"eV": 3.37, "percent_on_the_guest": 43}}, "-1": {"is_settled": false, "nearest_atoms_Å": {"O": [1.99, 1.99, 2.02, 2.02, 2.15, 2.15]}, "guest_off_its_site_Å": 0.0, "largest_move_of_a_host_atom_Å": 0.31, "the_cell's_moment_μB": 1, "moment_on_the_guest_μB": 0.62, "highest_filled_orbital": {"eV": 0.95, "percent_on_the_guest": 40}, "lowest_empty_orbital": {"eV": 3.42, "percent_on_the_guest": 47}}, "-2": {"is_settled": false, "nearest_atoms_Å": {"O": [2.11, 2.11, 2.12, 2.12, 2.12, 2.12]}, "guest_off_its_site_Å": 0.0, "largest_move_of_a_host_atom_Å": 0.32, "the_cell's_moment_μB": 2, "moment_on_the_guest_μB": 1.35, "highest_filled_orbital": {"eV": 1.18, "percent_on_the_guest": 44}, "lowest_empty_orbital": {"eV": 3.94, "percent_on_the_guest": 3}}}}, "DD-RSH-CAM": {"moments_and_shares": "Hirshfeld's and Voronoi's, in our DFT code", "nearest_atoms_of_the_replaced_atom_Å": {"O": [1.95, 1.95, 1.95, 1.95, 1.95, 1.95]}, "by_charge": {"0": {"is_settled": false, "nearest_atoms_Å": {"O": [1.97, 1.97, 1.97, 1.97, 1.97, 1.97]}, "guest_off_its_site_Å": 0.0, "largest_move_of_a_host_atom_Å": 0.09, "the_cell's_moment_μB": 0, "highest_filled_orbital": {"eV": -0.19, "percent_on_the_guest": 0}, "lowest_empty_orbital": {"eV": 4.4, "percent_on_the_guest": 44}}, "-2": {"is_settled": false, "nearest_atoms_Å": {"O": [2.12, 2.12, 2.13, 2.13, 2.14, 2.14]}, "guest_off_its_site_Å": 0.0, "largest_move_of_a_host_atom_Å": 0.31, "the_cell's_moment_μB": 2, "moment_on_the_guest_μB": 1.44, "highest_filled_orbital": {"eV": 0.63, "percent_on_the_guest": 37}, "lowest_empty_orbital": {"eV": 4.91, "percent_on_the_guest": 1}}, "-3": {"is_settled": false, "nearest_atoms_Å": {"O": [2.13, 2.15, 2.18, 2.21, 2.3, 2.31]}, "guest_off_its_site_Å": 0.05, "largest_move_of_a_host_atom_Å": 0.55, "the_cell's_moment_μB": 1, "moment_on_the_guest_μB": 0.81, "highest_filled_orbital": {"eV": 2.59, "percent_on_the_guest": 65}, "lowest_empty_orbital": {"eV": 5.01, "percent_on_the_guest": 0}}}}}, "structure": {"host": {"relaxed_in": "r²SCAN", "relaxed_by": "our DFT code", "cell": {"a": 3.907}, "sites": [["Sr", "1a", 0, 0, 0], ["Ti", "1b", 0.5, 0.5, 0.5], ["O", "3c", 0, 0.5, 0.5]], "starting_structure": "a measured one from the Crystallography Open Database"}, "defect_in_r²SCAN": {"supercell_vectors_Å": [[3.907, 7.813, 3.907], [3.907, 3.907, -7.813], [-3.907, 7.813, -3.907]], "the_16_nearest_atoms_from_the_guest_by_charge_Å": {"0, not settled": [["O", 0.02, -0.02, -1.97], ["O", -0.18, -1.97, 0.01], ["O", -0.02, 0.02, 1.97], ["O", 1.97, -0.16, 0.0], ["O", -1.97, 0.15, 0.0], ["O", 0.18, 1.97, -0.01], ["Sr", -1.95, -1.93, -1.94], ["Sr", 1.94, -1.95, 1.95], ["Sr", -1.95, -1.94, 1.94], ["Sr", -1.94, 1.95, -1.95], ["Sr", 1.95, 1.94, 1.94], ["Sr", 1.95, 1.94, -1.95], ["Sr", 1.95, -1.95, -1.95], ["Sr", -1.95, 1.95, 1.94], ["Ti", -0.01, 3.92, -0.01], ["Ti", -0.01, 0.0, 3.91]], "-1, not settled": [["O", 0.02, -0.03, -1.99], ["O", -0.03, 0.03, 1.99], ["O", -2.02, 0.24, 0.0], ["O", 2.02, -0.24, 0.0], ["O", -0.29, -2.11, 0.02], ["O", 0.29, 2.11, -0.02], ["Sr", 1.95, 1.94, 1.93], ["Sr", -1.95, -1.94, -1.94], ["Sr", 1.94, -1.95, 1.95], ["Sr", 1.94, -1.96, -1.94], ["Sr", -1.94, 1.96, 1.94], ["Sr", -1.94, 1.95, -1.95], ["Sr", 1.95, 1.94, -1.95], ["Sr", -1.95, -1.95, 1.95], ["Ti", 0.0, 0.0, 3.9], ["Ti", 0.0, 0.0, -3.91]], "-2, not settled": [["O", -0.01, -0.23, 2.1], ["O", 0.02, 0.24, -2.1], ["O", -2.1, 0.26, -0.01], ["O", 2.1, -0.27, 0.0], ["O", 0.25, 2.1, 0.19], ["O", -0.24, -2.1, -0.2], ["Sr", 1.93, 1.95, -1.94], ["Sr", 1.94, -1.95, -1.93], ["Sr", -1.94, -1.94, 1.94], ["Sr", -1.95, 1.94, 1.94], ["Sr", -1.95, 1.95, -1.95], ["Sr", 1.94, -1.95, 1.96], ["Sr", 1.97, 1.93, 1.97], ["Sr", -1.98, -1.93, -1.96], ["Ti", -0.01, 3.9, 0.01], ["Ti", -0.01, -3.91, 0.0]]}}}, "notes": {"on all the methods": ["The perfect crystal gains by a distortion that a defect or a carrier set off in another calculation, so it is probably unstable at 0 K. These numbers count from the undistorted form, and a state whose cell has taken up that distortion comes out too low.", "Charges from 0 to −4 were calculated, in a supercell of 60 atoms whose images lie 9.6 Å apart. There, at one mean-value k-point, away from Γ, VASP relaxed 18 defect structures with PBEsol, and then, with r²SCAN, the best at each charge that the defect held. A relaxation stops, often at its first step in the second functional, once it is predicted to gain under 4 meV more in the first or 8 meV in the second (16 after its first step), and that gain is counted. One that runs out of steps may have up to 50 meV left. The size correction (after Kumagai and Oba) uses a static permittivity taken as over 200. In our DFT code's perturbation theory with r²SCAN a polar vibration is imaginary, at 91i cm⁻¹, so the crystal has no static permittivity of its own, and that vibration is taken as real and very soft.", "Only the nearest neighbours are listed, so longer bonds may be left out.", "Every value leaves out spin–orbit coupling, which in r²SCAN narrows the host's gap by 0.02 eV (1%).", "The host was relaxed with its symmetry kept. On a coarser k-mesh that both codes took, VASP's gap with the supercell's PAW files differs from our DFT code's in HSE06 by −0.077 eV (−2.3%), and in DD-RSH-CAM by −0.089 eV (−2.1%). The conduction-band bottom is set by our DFT code's gap, so depths below it from VASP's cells would change by as much against VASP's own.", "DD-RSH-CAM's share of exact exchange comes from the electronic permittivity in r²SCAN, and wasn't made self-consistent. Fitted to the screening in the random-phase approximation on r²SCAN's bands, its inverse range is 1.43 Å⁻¹.", "The search can miss a lower structure. In the quickest 59 settled defects of a random sample, twelve further random starting structures at each charge that they held lowered the least energy at some Fermi level by over 0.1 eV in 8, in r²SCAN's first supercell, and by up to 1.3 eV (26% of that gap). This record's search had no such random structures.", "To scale any error here, 0.1 eV is 3% of this crystal's gap in HSE06. The tests and other runs of ours that the methods' notes cite mostly used earlier builds of the programs."], "on r²SCAN": ["The band edges are HSE06's, by our DFT code, 3.3 eV apart, with the top placed by VASP. Aligned by the mean electrostatic potential, HSE06's valence-band top lies 0.70 eV below r²SCAN's, and its conduction-band bottom 0.39 eV above r²SCAN's, whose gap is 2.24 eV with the supercell's settings. Unless it is said below, a deep level stays put while those edges move, so its depth changes by that edge's shift.", "The defect's levels aren't settled, since at a charge of −2 a run didn't finish or didn't settle.", "The study goes on without counting those runs of the defect, so none of the numbers below is settled. As the Fermi level rises through the gap, the defect's charge goes from 0 to −1, then −2. (0/−1) lies 2.42 eV above the valence-band top and 0.91 eV below the conduction-band bottom. (−1/−2) lies 2.51 eV above the valence-band top and 0.83 eV below the conduction-band bottom.", "At a charge of −2, with two unpaired electrons and 63% of the atoms' spin on one Pd, it has 6 O at 2.12 Å, where Ti had 6 O at 1.95 Å. At a charge of −1, with one unpaired electron and 58% of the atoms' spin on one Pd, it has 6 O at 1.99 to 2.13 Å, where Ti had 6 O at 1.95 Å. At a charge of 0, it has 6 O at 1.98 Å, where Ti had 6 O at 1.95 Å.", "Formation energy, not settled: 0.44 eV with the Fermi level in mid-gap (0.44 eV at the valence-band top and −1.30 eV at the conduction-band bottom), under the conditions of growth that favour the defect most, with chemical potentials, counted from the elements at 0 K, of −0.33 eV for Pd and −8.87 eV for Ti, in equilibrium with O₂ gas at 1000 K and 1 bar, solid SrPd₃O₄ from the Materials Project and solid Sr₄Ti₃O₁₀ from the Materials Project. Where the energy is below zero, the defect would form until it had moved the Fermi level.", "At a charge of −1 the defect can capture a hole from the valence-band top, which frees 2.42 eV. Its luminescence isn't settled, since its levels aren't, so these numbers are only for information. The atoms then move, by 1.7 amu^½ Å in mass-weighted distance, and give 0.99 eV to phonons, so the emission peaks at 1.43 eV. Of that relaxation, 0.30 eV is the correction for the cell's size, mostly for the ions' polarisation beyond it. The motion and its forces are only those within the cell. By the forces that set off that motion, the phonons' mean energy is 78 meV, and so the Huang–Rhys factor is 13. That makes the band 0.66 eV wide at half its height in the cold, and 0.69 eV at 300 K. The two states' parabolas cross 0.51 eV up, which is the classical barrier to capture without light. Any error in HSE06's gap passes into these energies.", "At a charge of −2 at least one starting structure didn't settle, or moved atoms too far out for this cell, and is left out. Where Pd has a partly filled d or f shell, its levels are less sure, since r²SCAN misplaces such a shell. No run was made at a positive charge, since the search stops where PBEsol shows no level of the defect's own for more holes, so such a state isn't ruled out.", "The chemical potentials rest on energies at 0 K in r²SCAN, by our DFT code, of the elements, the host and any competing phases, each relaxed within its symmetry and searched for lower magnetic states in small cells. Those phases were picked from lists of known and predicted crystals by earlier calculations and learned potentials' estimates, so one may have been missed. Unmeasured cells that seem to be only the host with a little of the guest weren't counted."], "on HSE06": ["The defect's levels aren't settled, since at a charge of −2 a run didn't finish or didn't settle. The study goes on without counting those runs of the defect, so none of the numbers below is settled.", "Our DFT code then relaxed the perfect cell and five of the defect's structures in HSE06, on the same lattice. The perfect cell's atoms hardly moved. The valence-band top is the perfect cell's highest level, moved by HSE06's step from its k-point to the true top, and the gap of 3.3 eV is HSE06's by our DFT code.", "At each structure's end our DFT code searched for a lower electronic state, with the net spin free. The atoms were held in that search, so it can miss a state that is lower only once they have moved. For the states that count it found none more than 0.03 eV lower.", "As the Fermi level rises through the gap, the defect's charge goes from 0 to −1, then −2. (0/−1) lies 2.16 eV above the valence-band top and 1.18 eV below the conduction-band bottom. (−1/−2) lies 2.18 eV above the valence-band top and 1.15 eV below the conduction-band bottom.", "Counting from the valence-band top, the study from r²SCAN's energies, in the same gap, has (0/−1) at 2.42 eV; (−1/−2) at 2.51 eV.", "At a charge of −2, with two unpaired electrons and 67% of the atoms' spin on one Pd, it has 6 O at 2.12 Å, where Ti had 6 O at 1.95 Å. At a charge of −1, with one unpaired electron and 62% of the atoms' spin on one Pd, it has 6 O at 1.99 to 2.15 Å, where Ti had 6 O at 1.95 Å. At a charge of 0, it has 6 O at 1.98 Å, where Ti had 6 O at 1.95 Å.", "The defect's own relaxation in HSE06 gained 0.03 eV at 0, 0.03 eV at −1, 0.05 eV at −2, 0.24 eV at −3 and 0.91 eV at −4.", "At a charge of −1 the defect can capture a hole from the valence-band top, which frees 2.16 eV. Its luminescence isn't settled, since its levels aren't, so these numbers are only for information. The atoms then move, by 1.8 amu^½ Å in mass-weighted distance, and give 1.21 eV to phonons, so the emission peaks at 0.95 eV. Of that relaxation, 0.32 eV is the correction for the cell's size, mostly for the ions' polarisation beyond it. The motion and its forces are only those within the cell. By the forces that set off that motion, the phonons' mean energy is 80 meV, and so the Huang–Rhys factor is 15. That makes the band 0.73 eV wide at half its height in the cold, and 0.77 eV at 300 K. The two states' parabolas cross 0.19 eV up, which is the classical barrier to capture without light. Any error in HSE06's gap passes into these energies.", "At a charge of −2 at least one starting structure didn't settle, or moved atoms too far out for this cell, and is left out. Where Pd has a partly filled d or f shell, its levels are less sure, since its starting structures and spins come from semilocal functionals, and a hybrid too can misplace such a shell. No run was made at a positive charge, since the search stops where PBEsol shows no level of the defect's own for more holes, so such a state isn't ruled out."], "on DD-RSH-CAM": ["The defect's levels aren't settled, since at a charge of −2 a run didn't finish or didn't settle. The study goes on without counting those runs of the defect, so none of the numbers below is settled.", "Our DFT code then relaxed the perfect cell and five of the defect's structures in DD-RSH-CAM, on the same lattice. The perfect cell's atoms hardly moved. The valence-band top is the perfect cell's highest level, moved by DD-RSH-CAM's step from its k-point to the true top, and the gap of 4.3 eV is DD-RSH-CAM's by our DFT code. DD-RSH-CAM's share of exact exchange falls from 100% at short range to 18% at long range, which is the inverse of the crystal's electronic permittivity, and is half way between at 0.3 Å. Where a band edge is made of d levels whose shell isn't full, DD-RSH-CAM's gap can be far too wide: by 1 to 3 eV in the monoxides from MnO to NiO (Liu et al., 2020, J. Phys.: Condens. Matter 32, 015502). In our tests it is 0.7 eV too wide in TiO₂, whose shell is empty, and in LiCoO₂, whose cobalt has no moment, it is 6.5 eV where HSE06 gives 4.2.", "At each structure's end our DFT code searched for a lower electronic state, with the net spin free. The atoms were held in that search, so it can miss a state that is lower only once they have moved. For the states that count it found none more than 0.03 eV lower.", "As the Fermi level rises through the gap, the defect's charge goes from 0 to −2, then −3. (0/−2) lies 2.32 eV above the valence-band top and 1.95 eV below the conduction-band bottom. It takes more than one electron at once, but there the charge −1 lies 0.07 eV higher, so near that a negative U isn't shown. (−2/−3) lies 4.19 eV above the valence-band top and 0.08 eV below the conduction-band bottom.", "Counting from the valence-band top, the study from r²SCAN's energies, in HSE06's gap of 3.3 eV, has (0/−1) at 2.42 eV; (−1/−2) at 2.51 eV. That puts (0/−1) 0.91 eV and (−1/−2) 0.83 eV below HSE06's conduction-band bottom.", "At a charge of −2, with two unpaired electrons and 70% of the atoms' spin on one Pd, it has 6 O at 2.13 Å, where Ti had 6 O at 1.95 Å. At a charge of −3, with one unpaired electron and 75% of the atoms' spin on one Pd, it has 6 O at 2.13 to 2.31 Å, where Ti had 6 O at 1.95 Å. At a charge of 0, it has 6 O at 1.97 Å, where Ti had 6 O at 1.95 Å.", "The defect's own relaxation in DD-RSH-CAM gained 0.08 eV at 0, 0.09 eV at −1, 0.12 eV at −2, 0.46 eV at −3 and 1.40 eV at −4.", "At a charge of −2 the defect can capture a hole from the valence-band top, which frees 2.25 eV. Its luminescence isn't settled, since its levels aren't, so these numbers are only for information. The atoms then move, by 2.9 amu^½ Å in mass-weighted distance, and give 1.18 eV to phonons, so the emission peaks at 1.07 eV. Of that relaxation, 0.28 eV is the correction for the cell's size, mostly for the ions' polarisation beyond it. The motion and its forces are only those within the cell. By the forces that set off that motion, the phonons' mean energy is 84 meV, and so the Huang–Rhys factor is 14. That makes the band 0.74 eV wide at half its height in the cold, and 0.77 eV at 300 K. The two states' parabolas cross 0.24 eV up, which is the classical barrier to capture without light. Any error in DD-RSH-CAM's gap passes into these energies. This capture is at the level (−1/−2), 2.25 eV above the valence-band top and 2.01 eV below the conduction-band bottom. That isn't among the levels above, since the state at a charge of −1 misses being stable by 0.07 eV where it comes nearest. In that state, with one unpaired electron and 66% of the atoms' spin on one Pd, it has 6 O at 1.99 to 2.14 Å, where Ti had 6 O at 1.95 Å.", "At a charge of −2 at least one starting structure didn't settle, or moved atoms too far out for this cell, and is left out. Where Pd has a partly filled d or f shell, its levels are less sure, since its starting structures and spins come from semilocal functionals, and a hybrid too can misplace such a shell. No run was made at a positive charge, since the search stops where PBEsol shows no level of the defect's own for more holes, so such a state isn't ruled out. That near the conduction-band bottom, and at so high a charge, (−2/−3) may not lie in the gap at all, given the error of the correction for the cell's size."]}, "run_times": ["HSE06 single point, with a search for lower states, in our DFT code, 2 runs (60 atoms): 207 to 208 s each on 8 vCPUs (AMD EPYC).", "HSE06 relaxation, with a search for lower states, in our DFT code, 7 runs (60 atoms): 83 to 1,766 s each on 8 vCPUs (AMD EPYC, Intel Xeon).", "HSE06 band edges of the host in our DFT code (5 atoms): 6 s on 16 vCPUs (AMD EPYC).", "DD-RSH-CAM single point, with a search for lower states, in our DFT code, 2 runs (60 atoms): 386 to 640 s each on 8 vCPUs (AMD EPYC).", "DD-RSH-CAM relaxation, with a search for lower states, in our DFT code, 8 runs (60 atoms): 120 to 6,604 s each on 8 vCPUs (AMD EPYC, Intel Xeon).", "DD-RSH-CAM band edges of the host in our DFT code (5 atoms): 7 s on 16 vCPUs (AMD EPYC)."]}